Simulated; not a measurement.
{"formula": "TlAlVF6", "space_group": "Imma", "property": "a calculation that gave no result", "of": {"calculation": "magnetocrystalline anisotropy", "settings": {"functional": "r2SCAN", "self-consistent": false}}, "method": {"name": "magnetocrystalline anisotropy, for the crystal as relaxed in r²SCAN+U (U = 1 eV on V)", "program": "dft"}, "notes": ["The remaining notes are on the crystal's structure and ground state.", "In our tests on five chlorides and bromides, the gap in r²SCAN with a U was up to 1.5 eV too narrow. We have tested no fluoride, whose gap may be several eV too narrow.", "With spin–orbit coupling a gap in r²SCAN+U is usually too narrow, so it needn't be nearer the real one than the gap without.", "r²SCAN+U can choose the wrong magnetic order, or give one to a crystal that really has none."], "structure": {"cell": {"a": 7.106, "b": 7.177, "c": 10.053}, "sites": [["Tl", "4e", 0, 0.25, 0.6315], ["Al", "4c", 0.25, 0.25, 0.25], ["V", "4a", 0, 0, 0], ["F", "4e", 0, 0.25, 0.2847], ["F", "4e", 0, 0.25, 0.8976], ["F", "16j", 0.2206, 0.0726, 0.1263]], "relaxed_in": "r²SCAN+U (U = 1 eV on V)", "starting_structure": "a calculated one from the Alexandria database"}, "ground_state": {"method": "r²SCAN+U", "program": "dft", "energy_above_hull_meV_per_atom": 0, "magnetic_order": "antiferromagnetic"}, "notes_on_the_results": {"notes": ["The anisotropy is not settled, since spin–orbit coupling cants the spins or mixes the levels too strongly for second variation to hold. Second variation gives K = 3.57 MJ/m³, which isn't given as a value. Spin–orbit coupling is added to the collinear state by second variation. In r²SCAN the spin moments within atomic spheres are V ±2.25 μB. This calculation leaves out the U, so its moments and gap differ from the ground state's. Without spin–orbit coupling, and on a rough k-mesh, the gap is about 1.3 eV. The finest k-mesh has 384 points, with 144 empty bands and a smearing of 0.05 eV."]}, "run_times": {"this_calculation": ["r²SCAN single point with force-theorem magnetic anisotropy, 2 runs (18 atoms, 48 k-points, spin-polarised): 33 s and 73 s (384-point k-mesh for the non-self-consistent bands) on 16 vCPUs (Intel Xeon).", "pymatgen, Ewald sums of magnetic dipoles: 1 s on 4 vCPUs (AMD EPYC).", "Together these used 28 vCPU-minutes."]}}